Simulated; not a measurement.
{"formula": "AgTi2(PO4)3", "space_group": "R-3c", "property": "Seebeck coefficient against doping and temperature", "of": {"carriers": "electrons"}, "method": {"name": "Boltzmann equation at a constant relaxation time, on r²SCAN's bands with spin–orbit coupling", "program": "The DFT code and BoltzTraP2 26.3.1", "known_error": "In our only tests with gaps over 1 eV in r²SCAN, on three oxides and TiCoSb, whose gaps reach 2.2 eV, it fell short of all 14 measured coefficients, typically by a third."}, "notes": ["BoltzTraP2 interpolated the bands from 19 k-points that symmetry leaves distinct, and misses further points near the edges by about 3 meV.", "Each mass is that of one parabolic band with as many electrons and the same conductivity or Seebeck coefficient.", "The values without an axis are for grains of all orientations side by side.", "While one sign of carrier conducts, the coefficient depends on how the relaxation time changes with energy, and not on its length. The second set of values has scattering in proportion to the density of states, which in doped crystals missed measurements by more, nearly always falling short, and sometimes had the wrong sign.", "Doping only moves the Fermi level in the static crystal's bands, which is crude at 10²¹ per cm³. Phonon drag and polarons are left out, and whether the crystal can be so doped or so heated isn't calculated.", "The remaining notes are on the crystal's structure and ground state.", "r²SCAN puts Cu's and Ag's filled d levels too high, so such a compound's gap is typically 0.8 to 1.5 eV too narrow, and can close."], "caution": "Some of these results are doubtful; see the notes after them.", "structure": {"cell": {"a": 8.536, "c": 22.074}, "sites": [["Ag", "6b", 0, 0, 0], ["Ti", "12c", 0, 0, 0.1455], ["P", "18e", 0.2859, 0, 0.25], ["O", "36f", 0.0269, 0.1981, 0.1935], ["O", "36f", 0.0285, 0.1935, 0.9098]], "relaxed_in": "r²SCAN", "starting_structure": "a calculated one from the Materials Cloud three-dimensional crystals database, as copied in the data set Massive Atomic Diversity"}, "values": {"net_doping_per_cm3": [1e+18, 1e+19, 1e+20, 1e+21], "seebeck_coefficient_microvolt_per_K": {"300 K": [-756, -558, -360, -169], "600 K": [-857, -658, -460, -267], "900 K": [-894, -695, -497, -300]}, "seebeck_coefficient_with_scattering_by_density_of_states_microvolt_per_K": {"300 K": [-729, -530, -333, -144], "600 K": [-848, -650, -453, -263], "900 K": [-897, -699, -501, -305]}, "seebeck_coefficient_by_axis_microvolt_per_K": {"a": {"300 K": [-754, -556, -358, -165], "600 K": [-851, -653, -455, -262], "900 K": [-891, -692, -494, -297]}, "c": {"300 K": [-760, -562, -364, -175], "600 K": [-866, -668, -470, -277], "900 K": [-898, -700, -501, -304]}}, "conductivity_over_relaxation_time_1e18_per_ohm_m_s": {"300 K": [0.0014, 0.014, 0.14, 1.1], "600 K": [0.00088, 0.0088, 0.087, 0.82], "900 K": [0.00075, 0.0075, 0.075, 0.73]}, "conductivity_over_relaxation_time_by_axis_1e18_per_ohm_m_s": {"a": {"300 K": [0.0014, 0.014, 0.13, 1.1], "600 K": [0.00083, 0.0083, 0.082, 0.77], "900 K": [0.0007, 0.007, 0.069, 0.68]}, "c": {"300 K": [0.0015, 0.014, 0.14, 1.2], "600 K": [0.00097, 0.0097, 0.097, 0.93], "900 K": [0.00086, 0.0086, 0.086, 0.84]}}, "fermi_level_above_the_conduction_band_bottom_eV": {"300 K": [-0.19, -0.13, -0.07, -0.01], "600 K": [-0.43, -0.31, -0.19, -0.06], "900 K": [-0.67, -0.5, -0.32, -0.13]}, "conductivity_mass_in_electron_masses": {"300 K": [20, 20, 21, 25], "600 K": [32, 32, 32, 34], "900 K": [38, 38, 38, 39]}, "seebeck_mass_in_electron_masses": {"300 K": [7.6, 7.6, 7.6, 7.3], "600 K": [8.3, 8.3, 8.3, 8.4], "900 K": [7.4, 7.4, 7.4, 7.3]}, "highest_power_factor_over_relaxation_time_1e10_W_per_m_K2_s": {"300 K": 3.2, "600 K": 5.9, "900 K": 6.6}, "doping_at_that_power_factor_per_cm3": {"300 K": 7e+20, "600 K": 1e+21, "900 K": 1e+21}, "seebeck_coefficient_at_that_power_factor_microvolt_per_K": {"300 K": -193, "600 K": -267, "900 K": -300}, "gap_of_these_bands_eV": 2.25}, "ground_state": {"method": "r²SCAN", "program": "dft", "energy_above_hull_meV_per_atom": 0, "magnetic_order": "none"}, "notes_on_the_results": {"notes": ["The electrons are so heavy that they may hop rather than move in bands, which the calculation assumes.", "The bands have a gap of 2.25 eV, against a gap of 2.32 eV without spin–orbit coupling.", "Within 0.3 eV of their bottom, the conduction bands have minima at a point near k = (0.18, 0.18, 0) (one valley), at the zone-boundary point k = (0.5, 0, 0.5) (one valley, 0.06 eV higher), at Γ (one valley, 0.09 eV higher), at the zone-boundary point k = (0, 0.5, 1) (3 valleys, 0.11 eV higher) and further off at other points. Here k is in the reciprocal axes of the conventional cell. Valleys with a barrier of under 15 meV between them count as one.", "The highest power factor is sought among the dopings of 10¹⁷ to 10²¹ per cm³ that give the coefficient the carriers' own sign, and leave the Fermi level within 0.5 eV of the gap. At 600 and 900 K it is still rising at one of those limits."]}, "run_times": {"this_property": ["r²SCAN+SOC single point with band energies, 2 runs (36 atoms, 25 k-points): 26 s (bands at 16 k-points) and 45 s (bands at 35 k-points) on 16 vCPUs (AMD EPYC).", "BoltzTraP2, band interpolation and Boltzmann transport (36 atoms, 23 bands, 19 irreducible k-points): 5 s on 4 vCPUs (AMD EPYC).", "BoltzTraP2, band interpolation and search for valleys (36 atoms, 23 bands, 19 irreducible k-points): 2 s on 4 vCPUs (AMD EPYC).", "Together these used 19 vCPU-minutes."]}}